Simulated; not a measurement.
{"formula": "C10H16CuIN4Se2", "space_group": "C2/c", "property": "orbital make-up of the electronic states", "method": {"name": "r²SCAN+rVV10, with Löwdin's projections of the states", "program": "our DFT code", "known_error": "In our tests on 61 crystals, our DFT code and VASP agreed within 0.05 eV on a centre and 1 point on a share nine times in ten, but another choice of orbitals often changes a share by 10 to 60% of itself, and typically moves a centre by 0.1 eV, or by 0.3 for an early metal's d and 0.7 for a metal's p."}, "notes": ["Our DFT code projects the states on free atoms' orbitals, made orthogonal by Löwdin's method, and our own script averages over energy, so counts and shares are approximate.", "A shell's centre is the mean energy of the middle 80% of its filled states, over all its element's atoms, and its marks are the means around their 10% and 90% points. Its count includes its share of the bonds, so a formally empty shell has one too.", "What a shell has below the lowest energy that is counted, as in the 2s bands of N, O and F, is left out, so its count can be short.", "Energies are from the valence-band top, and states are counted down to −12 eV. A shell may have gaps between its marks, so its centre is a mean and needn't be a level. Weight in a distant band can pull a mark far out, and the centre too.", "The shares of the highest filled and the lowest empty state are means over any states that are degenerate with them. Those within 0.3 eV can differ, since a flatter band nearby can outweigh that state.", "The rest of the states lies in shells that aren't named, such as most elements' outer s, or in no orbital, as between the atoms. Most metals' empty p shells aren't projected on, so their neighbours' counts and shares take in part of that weight.", "These states are calculated without spin–orbit coupling, which would split I 5p and Se 4p.", "The remaining notes are on the crystal's structure and ground state.", "r²SCAN binds monovalent Cu in halides too weakly against divalent Cu and the metal, by 0.3 to 0.5 eV for each Cu atom in our tests against measurement. So it makes the real CuCl, CuBr and CuI unstable, and halides with less Cu too stable.", "r²SCAN+rVV10 puts Cu's and Ag's filled d levels too high, so such a compound's gap is typically 0.6 to 1.1 eV too narrow, and can close."], "structure": {"cell": {"a": 15.128, "b": 10.828, "c": 11.105, "beta": 120.57}, "sites": [["N", "8f", 0.1165, 0.2224, 0.3994], ["N", "8f", 0.1655, 0.2316, 0.2471], ["H", "8f", 0.0236, 0.1077, 0.4401], ["H", "8f", 0.0616, 0.25, 0.5348], ["H", "8f", 0.0959, 0.4174, 0.4146], ["H", "8f", 0.1503, 0.1258, 0.5814], ["H", "8f", 0.1596, 0.4288, 0.2216], ["H", "8f", 0.1657, 0.107, 0.1045], ["H", "8f", 0.1718, 0.2652, 0.0674], ["H", "8f", 0.2175, 0.3105, 0.7964], ["Cu", "4e", 0, 0.9017, 0.25], ["C", "8f", 0.0862, 0.1737, 0.4949], ["C", "8f", 0.1179, 0.3452, 0.3685], ["C", "8f", 0.1466, 0.1522, 0.3255], ["C", "8f", 0.1482, 0.3512, 0.2728], ["C", "8f", 0.1989, 0.1962, 0.1501], ["Se", "8f", 0.1632, 0.0189, 0.835], ["I", "4e", 0, 0.6661, 0.25]], "relaxed_in": "r²SCAN+rVV10", "starting_structure": "a measured one from the Crystallography Open Database"}, "values": {"filled_shells": {"N 2p": {"electrons_per_atom": 2.7, "centre_eV": -6.66, "lower_mark_eV": -9.9, "upper_mark_eV": -2.9}, "H 1s": {"electrons_per_atom": 0.6, "centre_eV": -6.8, "lower_mark_eV": -9.5, "upper_mark_eV": -4.8}, "Cu 3d": {"electrons_per_atom": 9.8, "centre_eV": -1.1, "lower_mark_eV": -2.4, "upper_mark_eV": -0.3}, "C 2p": {"electrons_per_atom": 2.7, "centre_eV": -6.44, "lower_mark_eV": -9.5, "upper_mark_eV": -2.6}, "Se 4p": {"electrons_per_atom": 4.4, "centre_eV": -2.53, "lower_mark_eV": -5.8, "upper_mark_eV": -0.4}, "I 5p": {"electrons_per_atom": 5.6, "centre_eV": -1.8, "lower_mark_eV": -2.9, "upper_mark_eV": -0.5}}, "shares_within_0.3_eV_of_the_valence_band_top_percent": {"Cu 3d": 43, "Se 4p": 30, "I 5p": 14, "C 2p": 6, "N 2p": 4, "H 1s": 1, "the rest": 2}, "shares_within_0.3_eV_of_the_conduction_band_bottom_percent": {"C 2p": 46, "N 2p": 28, "H 1s": 6, "Se 4p": 5, "I 5p": 1, "the rest": 13}, "shares_of_the_highest_filled_state_percent": {"Cu 3d": 36, "Se 4p": 34, "I 5p": 17, "C 2p": 8, "N 2p": 4, "the rest": 1}, "shares_of_the_lowest_empty_state_percent": {"C 2p": 44, "N 2p": 27, "H 1s": 4, "Se 4p": 4, "I 5p": 2, "Cu 3d": 1, "the rest": 19}}, "ground_state": {"method": "r²SCAN+rVV10", "program": "our DFT code", "energy_above_hull_meV_per_atom": 183, "magnetic_order": "none"}, "run_times": {"this_property": ["Our DFT code, r²SCAN+rVV10 single point with density of states (68 atoms, 3×3×3 k-mesh, 294-point k-mesh for the density of states): 4.3 min on 16 vCPUs (Intel Xeon)."]}}